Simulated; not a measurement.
{"formula": "YMnAlS4", "space_group": "Imma", "property": "phonon spectrum", "method": {"name": "harmonic phonons by finite displacements in r²SCAN", "program": "The DFT code for the forces and phonopy 4.13 for the interpolation, with our own scripts for the force constants and sums", "known_error": "In our tests of r²SCAN on magnetic insulators, mostly with a U, the highest optical frequency at Γ, without any longitudinal shift, was typically 1% from the measured one and at worst 35% (17 crystals), and the entropy, which lacks the spins' part, up to 22% too low (4)."}, "notes": ["The force constants are from frozen waves at 5 distinct wavevectors, on a superlattice that is at least 14 Å across.", "The LO–TO splitting is from Born charges and ε∞ found by perturbation theory with PBEsol+U, on the crystal as relaxed in PBEsol+U, with a U of 3.9 eV on Mn, so the longitudinal modes and the highest frequency are less sure than the rest.", "The optical frequencies at Γ are without the shift of the longitudinal modes.", "The sums over the modes are given whether or not the crystal survives to each temperature, and leave out anharmonicity, thermal expansion and the spins' part.", "An instability between the calculated wavevectors could be missed, as could a weak one to a uniform strain.", "The Debye temperature is that of a Debye spectrum with the same mean frequency, and can lie far from the usual one, which rests on the sound waves.", "The dispersion's lines are in the reciprocal axes of the conventional cell, and run from Γ up to the wave that doubles the primitive cell. A point with * is interpolated, which is least sure for the lowest branches, and can make a real mode imaginary. At ζ = 0 the longitudinal modes have their shift for that direction.", "Wavevectors q are in the reciprocal axes of the conventional cell.", "The remaining notes are on the crystal's structure and ground state.", "r²SCAN can choose the wrong magnetic order, or give one to a crystal that really has none."], "caution": "The crystal's structure or ground state is in some doubt; see the notes after the results.", "structure": {"cell": {"a": 7.486, "b": 7.561, "c": 10.574}, "sites": [["Y", "4a", 0, 0, 0], ["Mn", "4c", 0.25, 0.25, 0.25], ["Al", "4e", 0, 0.25, 0.6299], ["S", "8h", 0, 0.0072, 0.256], ["S", "8i", 0.2425, 0.25, 0.4971]], "relaxed_in": "r²SCAN", "starting_structure": "a calculated one from the Alexandria database"}, "values": {"has_imaginary_modes": false, "highest_frequency_cm-1": 444, "optical_frequencies_at_gamma_cm-1": [63, 64, 68, 89, 95, 104, 114, 128, 138, 140, 142, 153, 169, 180, 183, 195, 200, 205, 215, 218, 218, 219, 226, 237, 250, 263, 266, 275, 282, 287, 288, 360, 364, 367, 373, 380, 382, 389, 391], "highest_longitudinal_frequency_at_gamma_cm-1": 438, "frequencies_at_zone_boundary_cm-1": {"q = (1/2, 0, 1/2)": [56, 60, 61, 76, 76, 84, 86, 105, 114, 130, 141, 143, 153, 154, 164, 165, 176, 187, 188, 188, 196, 221, 221, 237, 238, 242, 247, 248, 252, 264, 266, 269, 275, 288, 351, 362, 377, 380, 385, 386, 388, 438], "q = (0, 1/2, 1/2)": [61, 63, 66, 69, 73, 86, 86, 112, 116, 130, 135, 149, 151, 157, 170, 175, 178, 179, 185, 191, 210, 218, 219, 232, 242, 245, 248, 249, 251, 261, 264, 264, 280, 288, 357, 361, 370, 370, 378, 380, 405, 444], "q = (0, 0, 1)": [69, 72, 80, 83, 83, 88, 95, 109, 110, 118, 131, 134, 152, 171, 175, 178, 179, 190, 200, 206, 214, 216, 219, 222, 224, 232, 239, 247, 248, 257, 265, 278, 283, 291, 358, 360, 364, 370, 371, 389, 418, 430], "q = (1/2, 1/2, 0)": [69, 69, 84, 84, 85, 85, 105, 105, 119, 119, 138, 138, 149, 149, 179, 179, 193, 193, 195, 195, 212, 212, 218, 218, 234, 234, 237, 237, 258, 258, 275, 275, 283, 283, 355, 355, 371, 371, 378, 378, 427, 427]}, "dispersion_cm-1": {"(ζ, 0, 0)": {"ζ = 0": [0, 0, 0, 63, 64, 68, 89, 95, 104, 114, 128, 138, 140, 142, 153, 169, 183, 192, 200, 205, 213, 215, 218, 219, 219, 226, 237, 250, 263, 266, 275, 287, 288, 288, 360, 367, 373, 380, 382, 389, 391, 434], "ζ = 1/2*": [48, 63, 69, 75, 85, 85, 87, 97, 109, 129, 132, 142, 148, 161, 163, 169, 185, 190, 192, 193, 204, 209, 221, 222, 231, 238, 239, 252, 265, 269, 271, 274, 276, 278, 347, 371, 376, 381, 381, 388, 394, 433], "ζ = 1": [69, 72, 80, 83, 83, 88, 95, 109, 110, 118, 131, 134, 152, 171, 175, 178, 179, 190, 200, 206, 214, 216, 219, 222, 224, 232, 239, 247, 248, 257, 265, 278, 283, 291, 358, 360, 364, 370, 371, 389, 418, 430]}, "(0, ζ, 0)": {"ζ = 0": [0, 0, 0, 63, 65, 68, 89, 95, 104, 114, 128, 138, 140, 142, 153, 180, 183, 194, 195, 200, 205, 215, 218, 219, 219, 237, 250, 262, 263, 266, 275, 282, 287, 288, 360, 364, 367, 373, 382, 389, 391, 438], "ζ = 1/2*": [62, 64, 68, 68, 80, 88, 92, 110, 117, 124, 129, 144, 151, 155, 160, 179, 184, 191, 193, 198, 200, 209, 230, 235, 237, 237, 243, 246, 254, 259, 260, 272, 284, 291, 357, 359, 367, 371, 380, 385, 408, 437], "ζ = 1": [69, 72, 80, 83, 83, 88, 95, 109, 110, 118, 131, 134, 152, 171, 175, 178, 179, 190, 200, 206, 214, 216, 219, 222, 224, 232, 239, 247, 248, 257, 265, 278, 283, 291, 358, 360, 364, 370, 371, 389, 418, 430]}, "(0, 0, ζ)": {"ζ = 0": [0, 0, 0, 63, 64, 68, 89, 95, 104, 114, 128, 138, 140, 142, 153, 169, 180, 195, 197, 205, 215, 218, 219, 219, 221, 226, 242, 250, 263, 266, 275, 282, 287, 294, 364, 366, 367, 380, 382, 389, 391, 431], "ζ = 1/2*": [52, 53, 70, 70, 74, 84, 91, 94, 103, 115, 128, 132, 152, 163, 168, 174, 182, 184, 193, 198, 212, 216, 216, 225, 236, 236, 238, 249, 256, 257, 260, 281, 284, 292, 357, 368, 371, 374, 378, 387, 401, 434], "ζ = 1": [69, 72, 80, 83, 83, 88, 95, 109, 110, 118, 131, 134, 152, 171, 175, 178, 179, 190, 200, 206, 214, 216, 219, 222, 224, 232, 239, 247, 248, 257, 265, 278, 283, 291, 358, 360, 364, 370, 371, 389, 418, 430]}}, "density_of_states": {"bin_width_cm-1": 25, "percent_of_modes": [0, 1, 7, 9, 7, 6, 8, 10, 8, 11, 9, 5, 0, 0, 7, 7, 2, 2]}, "mean_frequency_cm-1": 216, "mean_frequency_by_element_cm-1": {"Y": 149, "Mn": 121, "Al": 302, "S": 235}, "debye_temperature_of_the_mean_frequency_K": 414, "widest_gap_cm-1": 50, "branch_groups": [{"branches": 34, "range_cm-1": [0, 297], "kinetic_energy_percent": {"S": 57, "Mn": 18, "Y": 17}}, {"branches": 8, "range_cm-1": [347, 444], "kinetic_energy_percent": {"S": 56, "Al": 42}}], "zero_point_energy_meV_per_atom": 40.1, "vibrational_free_energy_meV_per_atom": {"50 K": 40, "100 K": 37, "200 K": 22, "298 K": -3, "600 K": -121, "1000 K": -336}, "vibrational_entropy_J_per_K_mol_atoms": {"50 K": 2.5, "100 K": 8.6, "200 K": 20.1, "298 K": 28.6, "600 K": 45.1, "1000 K": 57.6}, "isochoric_heat_capacity_J_per_K_mol_atoms": {"50 K": 5.2, "100 K": 12.8, "200 K": 20.0, "298 K": 22.5, "600 K": 24.3, "1000 K": 24.7}, "isochoric_specific_heat_at_298_K_J_per_g_K": 0.526, "mean_on_site_force_constant_N_per_m": {"Y": 153, "Mn": 56, "Al": 163, "S": 119}, "rms_displacement_along_one_axis_at_298_K_Å": {"Y": 0.095, "Mn": 0.122, "Al": 0.088, "S": 0.094}, "rms_displacement_along_one_axis_at_0_K_Å": {"Y": 0.042, "Mn": 0.055, "Al": 0.051, "S": 0.052}, "rms_displacement_by_axis_at_298_K_Å": {"Y": {"a": 0.1, "b": 0.083, "c": 0.102}, "Mn": {"a": 0.118, "b": 0.131, "c": 0.115}, "Al": {"a": 0.086, "b": 0.089, "c": 0.089}, "S": {"a": 0.091, "b": 0.095, "c": 0.095}}}, "ground_state": {"method": "r²SCAN", "program": "dft", "energy_above_hull_meV_per_atom": 75, "magnetic_order": "antiferromagnetic"}, "notes_on_the_results": {"notes": ["The zone's boundary is listed only where a wave doubles the cell. The softest mode there has 53% of its kinetic energy on Y, 27% on Mn and 20% on S. Mn moves furthest.", "The forces are those of its calculated antiferromagnetic order at 0 K.", "The remaining notes are on the crystal's structure and ground state.", "Without a U, the gap in r²SCAN of a compound with moments on an open d shell can be several times too narrow."]}, "run_times": {"this_property": ["r²SCAN single point, 66 runs (spin-polarised): from 29 s (28 atoms, 108 k-points) to 4.3 min (56 atoms, 54 k-points) on 16 vCPUs, summing to 2.3 h.", "PBEsol+U single point (28 atoms, 3×3×3 k-mesh, spin-polarised): 23 s on 4 vCPUs (AMD EPYC).", "PBEsol+U single point, 2 runs (28 atoms, spin-polarised): 15 s (72 k-points) and 20 s (64 k-points) on 16 vCPUs (AMD EPYC).", "PBEsol+U relaxation (28 atoms, 36 k-points, spin-polarised, 5 steps): 19 s on 16 vCPUs (AMD EPYC).", "PBEsol+U single point with band energies, 2 runs (28 atoms, 72 k-points, spin-polarised): 16 s (bands at 4 k-points) and 45 s (bands at 72 k-points) on 16 vCPUs (AMD EPYC).", "PBEsol+U DFPT permittivity and Born charges with their ground state (28 atoms, 72 k-points, further k-points of its own for the field's response, spin-polarised): 3.1 min on 16 vCPUs (AMD EPYC).", "phonopy, phonon spectrum and thermal properties from given force constants (14 atoms): 4 s on 4 vCPUs (AMD EPYC).", "phonopy, phonon density of states from given force constants (14 atoms): 3 s on 4 vCPUs (AMD EPYC).", "phonopy, phonon dispersion from given force constants (14 atoms): 1 s on 4 vCPUs (AMD EPYC).", "Together these used 38 vCPU-hours."]}}